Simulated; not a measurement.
{"formula": "Sb3Te2S", "space_group": "P-3m1", "property": "electron–phonon coupling and superconductivity", "method": {"name": "An attempt at harmonic phonons and their coupling to the electrons by linear response in r²SCAN, without spin–orbit coupling", "program": "dft", "known_error": "In our tests on 39 superconductors it gave 0.3 to 5.5 times the measured transition temperature, and typically 1.3 times, on 20 its λ was typically 1.5 times the value inferred from experiment, and a few metals that hardly superconduct, or don't, got transitions of up to 12 K."}, "notes": ["The run wasn't on the structure given, but on the one to which it relaxes again in r²SCAN without dispersion forces.", "The remaining notes are on the crystal's structure and ground state.", "The ground state's two gaps alone don't show whether spin–orbit coupling has inverted the bands."], "caution": "Some of these results are doubtful; see the notes after them.", "values": {"electron_phonon_coupling_lambda": null, "superconducting_temperature_K": null}, "structure": {"cell": {"a": 4.177, "c": 24.051}, "sites": [["Sb", "2c", 0, 0, 0.1378], ["Sb", "2d", "1/3", "2/3", 0.2746], ["Sb", "2d", "1/3", "2/3", 0.5328], ["Te", "2c", 0, 0, 0.347], ["Te", "2d", "1/3", "2/3", 0.0657], ["S", "2d", "1/3", "2/3", 0.7936]], "relaxed_in": "r²SCAN+rVV10", "starting_structure": "a calculated one, made by putting other elements into a structure from the Materials Project or the Crystallography Open Database and relaxing it with the learned potential PET-OMat"}, "ground_state": {"method": "r²SCAN+rVV10", "program": "dft", "energy_above_hull_meV_per_atom": 10, "magnetic_order": "none"}, "notes_on_the_results": {"notes": ["With spin–orbit coupling the ground state has a gap, so the real crystal may be no metal, though it's calculated as one here.", "No value is given. On its mesh of k-points, and without spin–orbit coupling, r²SCAN gives it a gap of about 0.6 eV, so the linear response wasn't started. The crystal may be a semiconductor, or a semimetal whose small pockets that mesh misses.", "The remaining notes are on the crystal's structure and ground state.", "The ground state's bands, in r²SCAN+rVV10, touch or overlap only slightly, and that functional can close a real gap."]}, "run_times": {"this_property": ["r²SCAN single point (12 atoms, 36 k-points): 9 s on 4 vCPUs (Intel Xeon).", "r²SCAN relaxation, 3 runs (12 atoms): from 6 s (144 k-points, 2 steps) to 20 s (98 k-points, 8 steps) on 16 vCPUs (Intel Xeon), summing to 40 s.", "Together these used 11 vCPU-minutes."]}}